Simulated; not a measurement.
{"material": "amorphous SiO₂/largely crystalline HfO₂ with an oxide layer of 75% Te and 25% Ga", "family": "dipole layers between amorphous silica and largely crystalline hafnia", "design": {"dopant": "Ga", "codopant": "Te", "share": 75}, "added_cations_1e14_per_cm2": {"Ga": 1.81, "Te": 5.44}, "method": "Learned potentials made this structure. NEP89 quenched the two films, and PET-MAD relaxed them, and then, with every mass set to 25 u, melted the middle of the stack at 5000 K, held it at 3200 K for 4.5 ps, cooled it to 1400 K in 9 ps and then to 100 K, and relaxed it. r²SCAN at 500 eV (PAW, Γ point, dipole correction) then relaxed it for up to 12 steps, towards 0.12 eV/Å. Atoms tagged 0 stayed where the potentials put them, and those tagged 2 moved as one body. The undoped stacks' and crystalline oxides' values were calculated beforehand in the DFT code, with the same PAW files. A threshold shift is the vacuum step of a blank, which is the same stack with a layer of HfO₂, less this stack's.", "check_against_measurements": "This method missed its check: for six elements, differences between mean shifts were 0.32 V off, where 0.25 was allowed and predicting no change gives 0.44. That supports a large change's direction, and not its size. The other quantities are unchecked. No measured shift was compared for Ga. No measured shift was compared for Te.", "limits": "There is no silicon channel, gate metal or fixed charge, and the layer was put at the interface by hand. The potentials have no explicit long-range electrostatics. PET-MAD's energies favour large dipoles more than r²SCAN's do, so it probably exaggerates differences between layers. The slab's free faces can set its gap. The melt's height is fixed by an assumed volume for each oxide, which the added thickness mostly repeats.", "note": "This is one small glass. Its step scatters from glass to glass by 0.6 to 1.2 V, depending on the layer, so only the mean of many is a prediction. A state's shares are as the DFT code divides it among the atoms, and another division would give other shares.", "zero_of_the_shifts": "The blank only adds HfO₂ to HfO₂, which should shift nothing, yet its vacuum step lies 0.26 ± 0.05 V from that of the stack with no layer, for an unknown cause. So the zero of these shifts is unsure by about that much, and those from the blank were mostly more negative than the measured ones.", "threshold_shift_of_all_cells_V": {"mean": -0.64, "standard_error": 0.068, "cells": 127, "mean_from_the_stack_with_no_layer": -0.374}, "r2SCAN": {"vacuum_step_hafnia_less_silica_eV": -1.464, "slab_gap_eV": 3.304, "highest_filled_state_shares": {"Si": 0.01, "O": 0.91, "Hf": 0.03, "Te": 0.05, "Ga": 0.0}, "lowest_empty_state_shares": {"Si": 0.01, "O": 0.45, "Hf": 0.05, "Te": 0.49, "Ga": 0.0}, "threshold_shift_V": 0.046, "largest_force_left_eV_per_angstrom": 0.074, "dopants": {"Ga": {"effective_coordination_number": 3.97, "oxygen_bond_angstrom": 1.847, "share_of_its_oxygens_on_Si": 0.38, "share_of_its_oxygens_on_Hf": 0.25}, "Te": {"effective_coordination_number": 3.31, "oxygen_bond_angstrom": 1.932, "share_of_its_oxygens_on_Si": 0.21, "share_of_its_oxygens_on_Hf": 0.58}}, "Si_O_Si_bridges": 44, "oxygens_on_one_Si": 8, "O_O_bonds": 0}, "structure_from_the_learned_potentials": {"cell_angstrom": [10.5, 10.5, 30.0], "elements": "Si O O Si Si Si Si O O Si Si O Si O O O O O O Si O O Si O O O O Si O Si O Si O O O O O O Si O O O Si O Si O Si Si O Si O Si Si O O Si O O O O O O O Si O Si O O O O O O O O O Hf Hf Hf O O O Hf O Hf O Hf O Hf Hf Hf O O O Hf O O Hf Hf O O Hf Hf O O O Hf O O Hf O O Hf O O O O O Hf Hf O O Hf O O Hf O O Hf Hf O O O O O O O O O O O Hf O O O O O O O O Te O Te Ga O O Te O Te O Ga Te O O O O O Te", "tags": "00011000001101010111011001100101111101110100111110001101111001001010101012121222221222212211211211212121112211121121212211221222211121121121112211111111111111111111111", "positions_angstrom": [[0.76, 0.581, 6.184], [4.452, 4.374, 8.35], [8.65, 3.185, 7.073], [3.633, 8.986, 13.199], [9.534, 3.728, 10.778], [4.683, 7.5, 6.883], [5.706, 1.906, 6.276], [0.191, 9.733, 6.891], [2.17, 0.05, 5.532], [8.631, 1.666, 6.484], [7.115, 7.087, 11.194], [6.015, 6.041, 11.842], [9.533, 9.768, 8.033], [9.48, 6.121, 14.229], [4.379, 6.017, 6.271], [2.134, 8.712, 12.714], [1.183, 1.844, 7.109], [2.781, 1.972, 12.288], [8.204, 2.863, 10.826], [9.857, 10.206, 11.119], [5.341, 3.475, 6.012], [5.566, 10.028, 9.591], [8.308, 7.194, 13.873], [3.704, 10.429, 7.786], [3.813, 7.754, 8.239], [4.436, 9.914, 12.12], [0.929, 6.494, 12.311], [9.352, 4.511, 7.677], [2.787, 3.875, 6.373], [5.471, 6.352, 13.338], [4.206, 8.718, 5.893], [10.445, 5.451, 13.077], [10.063, 10.034, 9.521], [4.412, 0.683, 16.657], [0.614, 1.858, 13.819], [8.455, 0.25, 11.643], [7.197, 1.58, 5.734], [6.593, 8.601, 11.406], [3.288, 4.279, 9.482], [8.335, 7.144, 12.244], [8.646, 0.603, 7.726], [3.917, 3.776, 10.869], [1.56, 3.396, 7.321], [2.054, 3.38, 8.866], [3.13, 7.342, 9.641], [4.453, 7.602, 13.392], [1.119, 7.966, 11.686], [4.127, 2.234, 11.364], [4.274, 7.858, 10.646], [7.62, 7.162, 8.032], [9.89, 1.242, 5.491], [4.726, 0.668, 8.817], [5.197, 9.161, 10.897], [5.572, 1.959, 12.007], [8.622, 8.436, 8.029], [1.152, 1.932, 12.217], [7.312, 6.797, 9.615], [3.902, 1.41, 9.969], [4.827, 5.158, 20.793], [9.582, 4.357, 9.273], [0.354, 4.46, 7.042], [10.216, 8.73, 11.719], [4.675, 0.869, 5.557], [4.265, 4.461, 6.726], [0.676, 0.511, 11.644], [3.661, 10.243, 6.161], [1.749, 8.016, 10.178], [8.454, 5.859, 7.448], [2.778, 5.785, 9.724], [5.608, 1.663, 7.894], [9.456, 4.839, 11.957], [6.298, 7.531, 7.145], [2.18, 10.155, 18.587], [6.585, 1.6, 24.507], [1.617, 1.238, 15.985], [5.147, 1.599, 22.981], [6.237, 9.08, 19.327], [10.402, 5.094, 22.977], [6.259, 10.348, 22.694], [9.03, 5.093, 24.445], [3.733, 6.854, 22.502], [10.397, 1.598, 22.978], [0.633, 8.845, 16.319], [5.144, 8.6, 22.987], [3.731, 10.352, 22.499], [7.732, 10.347, 24.079], [8.991, 3.338, 22.494], [9.185, 6.852, 20.405], [7.735, 6.846, 24.079], [7.735, 3.343, 24.077], [6.546, 9.813, 17.364], [9.943, 9.85, 18.488], [3.773, 8.604, 24.459], [0.744, 3.204, 19.838], [6.904, 1.922, 16.429], [8.985, 6.848, 22.494], [3.371, 10.473, 20.472], [5.951, 1.434, 18.152], [1.333, 8.599, 24.506], [10.172, 5.053, 20.841], [2.482, 6.848, 24.084], [3.983, 3.352, 20.297], [6.268, 3.347, 22.686], [9.33, 3.684, 18.767], [1.152, 2.759, 17.905], [0.787, 3.382, 15.611], [1.018, 3.346, 22.686], [6.59, 5.094, 24.507], [9.116, 10.352, 20.241], [7.918, 8.505, 20.216], [9.103, 3.595, 15.92], [2.484, 3.346, 24.08], [2.486, 8.612, 20.608], [10.096, 6.923, 18.577], [1.011, 6.848, 22.693], [10.163, 1.581, 20.729], [1.009, 10.349, 22.693], [3.864, 6.956, 20.223], [2.48, 10.35, 24.083], [9.025, 8.598, 24.449], [2.57, 6.986, 18.722], [2.658, 1.402, 17.766], [3.775, 1.599, 24.455], [3.74, 3.345, 22.498], [1.224, 8.418, 18.997], [6.26, 6.849, 22.696], [1.338, 5.096, 24.506], [10.396, 8.599, 22.979], [5.151, 5.096, 22.982], [2.291, 4.373, 20.121], [2.848, 3.672, 15.71], [4.981, 8.647, 20.883], [8.981, 10.349, 22.492], [3.532, 9.73, 14.633], [4.64, 5.115, 14.022], [6.585, 8.598, 24.509], [4.209, 2.576, 18.368], [2.367, 1.759, 20.056], [1.332, 1.602, 24.508], [4.832, 1.601, 20.948], [9.333, 5.336, 17.448], [10.385, 8.583, 20.758], [3.779, 5.097, 24.451], [9.025, 1.593, 24.452], [5.457, 7.279, 18.818], [7.707, 6.28, 16.853], [0.457, 3.005, 11.229], [7.9, 2.081, 13.778], [9.595, 0.331, 15.667], [9.26, 9.137, 16.598], [6.784, 6.682, 14.254], [7.916, 3.792, 20.118], [5.951, 6.686, 17.121], [7.753, 5.625, 19.603], [8.653, 8.556, 14.663], [3.463, 5.429, 15.561], [0.538, 5.108, 16.569], [0.832, 0.012, 14.794], [7.373, 0.527, 19.51], [7.415, 1.737, 11.98], [7.383, 3.216, 15.15], [6.52, 3.252, 18.989], [4.743, 10.449, 19.054], [4.881, 5.21, 16.767], [0.85, 4.405, 13.891], [4.945, 7.988, 16.188], [5.335, 9.788, 15.698]]}, "structure_after_r2SCAN": {"cell_angstrom": [10.5, 10.5, 30.0], "elements": "Si O O Si Si Si Si O O Si Si O Si O O O O O O Si O O Si O O O O Si O Si O Si O O O O O O Si O O O Si O Si O Si Si O Si O Si Si O O Si O O O O O O O Si O Si O O O O O O O O O Hf Hf Hf O O O Hf O Hf O Hf O Hf Hf Hf O O O Hf O O Hf Hf O O Hf Hf O O O Hf O O Hf O O Hf O O O O O Hf Hf O O Hf O O Hf O O Hf Hf O O O O O O O O O O O Hf O O O O O O O O Te O Te Ga O O Te O Te O Ga Te O O O O O Te", "tags": "00011000001101010111011001100101111101110100111110001101111001001010101012121222221222212211211211212121112211121121212211221222211121121121112211111111111111111111111", "positions_angstrom": [[0.76, 0.581, 6.184], [4.452, 4.374, 8.35], [8.65, 3.185, 7.073], [3.683, 8.913, 13.177], [9.541, 3.678, 10.748], [4.683, 7.5, 6.883], [5.706, 1.906, 6.276], [0.191, 9.733, 6.891], [2.17, 0.05, 5.532], [8.631, 1.666, 6.484], [7.15, 7.066, 11.17], [6.08, 5.99, 11.801], [9.533, 9.768, 8.033], [9.573, 6.099, 14.179], [4.379, 6.017, 6.271], [2.185, 8.588, 12.725], [1.183, 1.844, 7.109], [2.81, 1.958, 12.271], [8.229, 2.788, 10.727], [9.893, 10.179, 11.106], [5.341, 3.475, 6.012], [5.57, 10.018, 9.584], [8.386, 7.162, 13.818], [3.704, 10.429, 7.786], [3.813, 7.754, 8.239], [4.439, 9.867, 12.088], [0.924, 6.427, 12.164], [9.352, 4.511, 7.677], [2.787, 3.875, 6.373], [5.546, 6.3, 13.293], [4.206, 8.718, 5.893], [10.505, 5.396, 13.01], [10.092, 10.007, 9.511], [4.64, 0.709, 16.474], [0.648, 1.858, 13.757], [8.482, 0.196, 11.624], [7.197, 1.58, 5.734], [6.613, 8.572, 11.404], [3.287, 4.277, 9.479], [8.395, 7.106, 12.187], [8.646, 0.603, 7.726], [3.926, 3.772, 10.863], [1.56, 3.396, 7.321], [2.054, 3.38, 8.866], [3.146, 7.328, 9.633], [4.534, 7.55, 13.369], [1.15, 7.933, 11.652], [4.151, 2.23, 11.349], [4.318, 7.799, 10.63], [7.62, 7.162, 8.032], [9.89, 1.242, 5.491], [4.726, 0.668, 8.817], [5.216, 9.122, 10.874], [5.606, 1.939, 11.967], [8.622, 8.436, 8.029], [1.186, 1.926, 12.16], [7.313, 6.788, 9.594], [3.9, 1.406, 9.963], [5.139, 5.206, 20.58], [9.582, 4.357, 9.273], [0.354, 4.46, 7.042], [10.266, 8.724, 11.736], [4.675, 0.869, 5.557], [4.265, 4.461, 6.726], [0.718, 0.491, 11.613], [3.661, 10.243, 6.161], [1.787, 8.048, 10.155], [8.454, 5.859, 7.448], [2.768, 5.78, 9.723], [5.608, 1.663, 7.894], [9.441, 4.727, 11.987], [6.298, 7.531, 7.145], [2.448, 10.212, 18.394], [6.904, 1.661, 24.291], [1.781, 1.201, 15.851], [5.466, 1.66, 22.765], [6.523, 9.111, 19.109], [10.721, 5.156, 22.761], [6.578, 10.409, 22.478], [9.348, 5.154, 24.229], [4.052, 6.916, 22.286], [10.716, 1.66, 22.762], [0.78, 8.842, 16.101], [5.463, 8.661, 22.771], [4.05, 10.413, 22.283], [8.051, 10.408, 23.863], [9.31, 3.4, 22.278], [9.476, 6.906, 20.205], [8.054, 6.908, 23.864], [8.054, 3.405, 23.861], [6.79, 9.864, 17.131], [10.208, 9.894, 18.285], [4.092, 8.665, 24.243], [1.023, 3.284, 19.664], [7.099, 1.971, 16.229], [9.304, 6.91, 22.279], [3.665, 10.525, 20.269], [6.201, 1.478, 17.967], [1.652, 8.66, 24.29], [10.509, 5.134, 20.634], [2.801, 6.91, 23.868], [4.275, 3.41, 20.09], [6.587, 3.408, 22.47], [9.599, 3.766, 18.604], [1.383, 2.79, 17.742], [0.966, 3.335, 15.493], [1.337, 3.408, 22.47], [6.909, 5.156, 24.291], [9.391, 10.409, 20.038], [8.209, 8.563, 20.006], [9.315, 3.58, 15.799], [2.803, 3.408, 23.864], [2.784, 8.658, 20.398], [10.361, 6.968, 18.364], [1.33, 6.91, 22.477], [10.459, 1.632, 20.521], [1.328, 10.411, 22.477], [4.158, 6.998, 20.008], [2.799, 10.411, 23.867], [9.344, 8.66, 24.234], [2.858, 7.04, 18.506], [2.91, 1.462, 17.576], [4.094, 1.66, 24.24], [4.059, 3.406, 22.282], [1.52, 8.471, 18.798], [6.579, 6.911, 22.48], [1.657, 5.157, 24.29], [10.715, 8.661, 22.763], [5.47, 5.157, 22.766], [2.599, 4.44, 19.881], [3.039, 3.61, 15.614], [5.285, 8.7, 20.673], [9.3, 10.411, 22.276], [3.626, 9.679, 14.599], [4.724, 5.058, 13.963], [6.904, 8.659, 24.293], [4.476, 2.624, 18.167], [2.664, 1.817, 19.873], [1.651, 1.663, 24.292], [5.159, 1.657, 20.718], [9.594, 5.385, 17.247], [10.684, 8.635, 20.548], [4.098, 5.159, 24.235], [9.344, 1.655, 24.236], [5.746, 7.305, 18.634], [7.924, 6.287, 16.708], [0.484, 2.979, 11.164], [8.026, 2.11, 13.654], [9.734, 0.312, 15.558], [9.419, 9.129, 16.482], [6.866, 6.628, 14.207], [8.16, 3.827, 19.912], [6.163, 6.698, 16.917], [8.012, 5.671, 19.5], [8.716, 8.534, 14.589], [3.602, 5.38, 15.522], [0.802, 5.105, 16.412], [0.954, 0.001, 14.675], [7.654, 0.568, 19.292], [7.447, 1.693, 11.908], [7.599, 3.275, 15.009], [6.821, 3.32, 18.724], [5.019, 10.473, 18.85], [5.078, 5.219, 16.652], [0.977, 4.384, 13.786], [5.12, 8.036, 16.1], [5.504, 9.794, 15.516]]}, "run_times": ["melt and quench of 2 cells with the learned potential PET-MAD, 64 runs (167 atoms): 2,304 to 5,700 s each on 4 vCPUs (AMD EPYC, Intel Xeon).", "r²SCAN relaxation, 128 runs (167 atoms): 124 to 1,288 s each on 16 vCPUs (AMD EPYC, Intel Xeon).", "HSE06 single point, 3 runs (167 atoms): 437 to 602 s each on 16 vCPUs (AMD EPYC)."]}